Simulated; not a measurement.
{"formula": "Ba2NbMoO6", "space_group": "Fm-3m", "property": "effective masses", "method": {"name": "r²SCAN+U without spin–orbit coupling or phonons, as the bare bands' conductivity masses, averaged over each edge's carriers at 300 K", "program": "The DFT code and BoltzTraP2 26.3.1", "known_error": "We have no test on magnets, whose masses depend strongly on the functional and the U."}, "notes": ["The distance to the next band is the least at one k-point, among the states within 0.1 eV of the edge.", "The masses are averaged over magnetic domains.", "The moments are held in their order, which a real crystal may have lost at 300 K. Another order, even of nearly the same energy, can halve or double a heavy mass.", "These masses can depend strongly on the U, and with the same U two codes differed by a quarter in one of our tests. Real carriers in such a crystal may hop as small polarons, which are left out.", "The remaining notes are on the crystal's structure and ground state.", "The gap in r²SCAN+U may be too narrow, but a U on Mo or W can also open a gap in a crystal that is really a metal.", "r²SCAN+U can choose the wrong magnetic order, or give one to a crystal that really has none."], "caution": "The crystal's structure or ground state is in some doubt; see the notes after the results.", "values": {"electron_mass_mₑ": 0.69, "electron_density_of_states_mass_mₑ": 1.6, "effective_density_of_conduction_states_at_300_K_per_cm3": 5.1e+19, "distance_to_the_next_conduction_band_of_its_spin_eV": 0.76, "hole_mass_mₑ": 1.6, "hole_density_of_states_mass_mₑ": 3.1, "effective_density_of_valence_states_at_300_K_per_cm3": 1.4e+20, "distance_to_the_next_valence_band_of_its_spin_eV": 0.43}, "structure": {"cell": {"a": 8.228}, "sites": [["Ba", "8c", 0.25, 0.25, 0.25], ["Nb", "4a", 0, 0, 0], ["Mo", "4b", 0.5, 0.5, 0.5], ["O", "24e", 0.2426, 0, 0]], "relaxed_in": "r²SCAN+U (U = 2.7 eV on Mo)", "starting_structure": "a calculated one from the Alexandria database"}, "ground_state": {"method": "r²SCAN+U", "program": "dft", "energy_above_hull_meV_per_atom": 0, "magnetic_order": "antiferromagnetic"}, "notes_on_the_results": {"notes": ["The magnetic cell is twice as large as the crystal's primitive cell. That folds the bands, so the next band can be the same one, brought from another wavevector.", "The remaining notes are on the crystal's structure and ground state.", "The lowest calculated mixture of competing phases rests on the fitted energy of Mo, with which that metal's compounds are usually off by 0.1 eV for each of its atoms, and seldom by over 0.3. Alloys and other metal-rich compounds of Mo are left out in r²SCAN+U, and one of them might lower the mixture."]}, "run_times": {"this_property": ["r²SCAN+U single point with band energies, 5 runs (20 atoms, 150 k-points, spin-polarised): from 14 s (bands at 30 k-points) to 62 s (bands at 236 k-points) on 16 vCPUs, summing to 3.3 min.", "BoltzTraP2, band interpolation and Boltzmann transport (20 atoms, 6 bands, 422 irreducible k-points): 4 s on 4 vCPUs (Intel Xeon).", "Together these used 53 vCPU-minutes."]}}